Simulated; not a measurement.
{"material": "amorphous SiO₂/largely crystalline HfO₂ with an oxide layer of 75% Ga and 25% Nb", "family": "dipole layers between amorphous silica and largely crystalline hafnia", "design": {"dopant": "Nb", "codopant": "Ga", "share": 75}, "added_cations_1e14_per_cm2": {"Ga": 5.44, "Nb": 1.81}, "method": "Learned potentials made this structure. NEP89 quenched the two films, and PET-MAD relaxed them, and then, with every mass set to 25 u, melted the middle of the stack at 5000 K, held it at 3200 K for 4.5 ps, cooled it to 1400 K in 9 ps and then to 100 K, and relaxed it. r²SCAN at 500 eV (PAW, Γ point, dipole correction) then relaxed it for up to 12 steps, towards 0.12 eV/Å. Atoms tagged 0 stayed where the potentials put them, and those tagged 2 moved as one body. The undoped stacks' and crystalline oxides' values were calculated beforehand in the DFT code, with the same PAW files. A threshold shift is the vacuum step of a blank, which is the same stack with a layer of HfO₂, less this stack's.", "check_against_measurements": "This method missed its check: for six elements, differences between mean shifts were 0.32 V off, where 0.25 was allowed and predicting no change gives 0.44. That supports a large change's direction, and not its size. The other quantities are unchecked. No measured shift was compared for Ga. No measured shift was compared for Nb.", "limits": "There is no silicon channel, gate metal or fixed charge, and the layer was put at the interface by hand. The potentials have no explicit long-range electrostatics. PET-MAD's energies favour large dipoles more than r²SCAN's do, so it probably exaggerates differences between layers. The slab's free faces can set its gap. The melt's height is fixed by an assumed volume for each oxide, which the added thickness mostly repeats.", "note": "This is one small glass. Its step scatters from glass to glass by 0.6 to 1.2 V, depending on the layer, so only the mean of many is a prediction. A state's shares are as the DFT code divides it among the atoms, and another division would give other shares.", "zero_of_the_shifts": "The blank only adds HfO₂ to HfO₂, which should shift nothing, yet its vacuum step lies 0.26 ± 0.05 V from that of the stack with no layer, for an unknown cause. So the zero of these shifts is unsure by about that much, and those from the blank were mostly more negative than the measured ones.", "threshold_shift_of_all_cells_V": {"mean": 0.107, "standard_error": 0.062, "cells": 126, "mean_from_the_stack_with_no_layer": 0.369}, "left_out_of_the_mean_because": "the gap was under 0.2 eV", "r2SCAN": {"vacuum_step_hafnia_less_silica_eV": -3.949, "slab_gap_eV": 0.065, "highest_filled_state_shares": {"O": 0.94, "Si": 0.06, "Hf": 0.0, "Ga": 0.0, "Nb": 0.0}, "lowest_empty_state_shares": {"O": 0.34, "Si": 0.0, "Hf": 0.05, "Ga": 0.02, "Nb": 0.58}, "threshold_shift_V": 2.091, "largest_force_left_eV_per_angstrom": 0.218, "dopants": {"Ga": {"effective_coordination_number": 4.22, "oxygen_bond_angstrom": 1.884, "share_of_its_oxygens_on_Si": 0.17, "share_of_its_oxygens_on_Hf": 0.5}, "Nb": {"effective_coordination_number": 4.67, "oxygen_bond_angstrom": 1.928, "share_of_its_oxygens_on_Si": 0.09, "share_of_its_oxygens_on_Hf": 0.55}}, "Si_O_Si_bridges": 45, "oxygens_on_one_Si": 6, "O_O_bonds": 0}, "structure_from_the_learned_potentials": {"cell_angstrom": [10.5, 10.5, 29.0], "elements": "O O Si O Si O O O O O Si Si O O O O O O O Si O O Si O O O O O Si O O O O Si O Si O Si O O Si O O O Si O O O Si O Si Si Si Si Si O O O O O O O O O Si Si Si Si O Si O Si Hf O O O Hf Hf O O O O O O Hf Hf O O O O O O O O O O O O O O O Hf Hf O O Hf Hf O O Hf Hf O O O Hf O O Hf Hf Hf O Hf O O O O O Hf O O Hf Hf O Hf O O O O Hf Hf O O Hf Hf O Ga O O Nb Ga Ga O O O O O Ga Ga O O O O Nb O O Ga", "tags": "0001001101111000001110110011010100000101011001001011111111001111100000001122122121212221211112212222221121111222212211221121211222112111121211121111111111111111111111", "positions_angstrom": [[3.497, 2.172, 6.28], [4.709, 10.22, 8.607], [0.591, 2.062, 8.642], [7.472, 2.592, 9.298], [2.102, 1.363, 6.29], [1.678, 7.81, 5.182], [0.823, 2.216, 10.226], [2.889, 3.78, 11.239], [9.574, 1.588, 8.298], [8.612, 0.633, 10.597], [6.837, 3.989, 9.734], [9.025, 5.352, 11.586], [5.478, 3.74, 10.583], [1.025, 2.388, 5.624], [9.637, 4.157, 6.373], [4.038, 8.484, 5.834], [7.383, 0.137, 8.249], [5.687, 0.768, 6.44], [4.594, 7.839, 11.049], [4.252, 4.625, 11.099], [9.812, 6.321, 10.565], [10.448, 8.305, 8.915], [4.509, 1.027, 9.569], [7.783, 4.738, 10.783], [1.365, 6.654, 7.562], [8.922, 6.267, 7.993], [7.867, 7.96, 9.757], [2.332, 7.866, 9.837], [2.509, 8.99, 5.94], [7.898, 9.843, 12.819], [2.26, 10.498, 5.415], [3.132, 1.254, 10.412], [4.19, 7.248, 8.211], [8.236, 1.189, 9.117], [9.948, 6.637, 5.647], [6.011, 10.142, 7.581], [7.526, 5.428, 5.953], [3.804, 7.212, 9.765], [5.747, 3.474, 6.355], [5.324, 10.437, 13.156], [4.978, 2.168, 6.894], [6.965, 7.13, 15.886], [9.963, 4.089, 12.103], [4.911, 2.234, 8.537], [9.001, 5.64, 6.502], [6.054, 7.888, 13.236], [5.216, 6.1, 6.315], [1.629, 1.094, 7.838], [10.457, 2.819, 12.957], [0.963, 3.523, 8.002], [4.736, 7.198, 12.536], [9.205, 7.262, 9.296], [5.573, 1.31, 12.299], [2.167, 2.356, 11.134], [6.524, 9.432, 13.611], [3.8, 5.631, 9.952], [4.747, 5.545, 12.383], [1.48, 2.268, 12.636], [6.573, 4.87, 8.408], [2.074, 9.091, 7.493], [7.099, 1.808, 12.542], [5.59, 0.886, 10.744], [9.566, 1.483, 12.911], [4.508, 2.406, 12.761], [8.313, 0.783, 12.17], [6.244, 4.941, 6.8], [4.938, 7.596, 6.842], [1.471, 7.997, 8.488], [6.199, 8.6, 7.115], [1.042, 6.544, 5.964], [1.518, 5.007, 5.68], [0.704, 3.779, 6.399], [1.262, 6.342, 18.45], [6.757, 1.866, 19.145], [6.398, 6.483, 22.003], [9.898, 3.96, 21.813], [8.208, 0.97, 18.072], [8.148, 5.368, 22.295], [8.144, 9.247, 23.749], [6.116, 4.534, 17.883], [6.398, 3.959, 21.811], [9.646, 1.976, 19.006], [2.898, 6.482, 22.004], [8.169, 4.522, 20.05], [4.647, 5.369, 22.295], [1.146, 0.12, 22.281], [8.151, 6.808, 23.815], [8.24, 10.32, 20.038], [9.897, 1.24, 21.995], [10.186, 7.572, 18.008], [3.168, 7.277, 18.809], [9.812, 10.168, 17.749], [4.724, 5.102, 20.107], [4.645, 9.248, 23.753], [4.648, 6.807, 23.818], [2.857, 4.248, 14.778], [6.395, 9.211, 21.799], [4.646, 3.994, 23.764], [9.898, 6.486, 21.993], [4.645, 1.552, 23.81], [9.898, 9.214, 21.797], [6.398, 7.958, 23.385], [4.685, 6.079, 18.092], [4.477, 9.804, 16.905], [2.898, 9.209, 21.799], [10.054, 3.799, 19.693], [9.858, 8.813, 19.648], [1.071, 10.401, 20.159], [0.752, 2.35, 16.756], [1.146, 5.368, 22.294], [9.898, 7.956, 23.38], [1.148, 3.994, 23.766], [1.147, 1.552, 23.812], [6.679, 10.073, 17.974], [2.898, 7.957, 23.386], [2.897, 1.235, 21.993], [6.767, 9.622, 15.187], [0.392, 8.698, 16.407], [9.898, 2.702, 23.393], [6.397, 2.701, 23.391], [8.263, 2.585, 16.736], [2.952, 6.254, 15.066], [8.146, 3.994, 23.767], [1.556, 9.918, 15.386], [2.896, 3.958, 21.81], [4.477, 2.494, 19.529], [5.838, 7.708, 18.327], [4.646, 0.119, 22.279], [1.143, 6.807, 23.815], [6.397, 1.235, 21.997], [6.67, 8.921, 19.733], [1.009, 1.024, 18.373], [8.147, 1.552, 23.813], [2.678, 9.007, 19.657], [8.816, 5.025, 15.668], [10.412, 4.691, 17.922], [1.176, 5.107, 20.156], [1.146, 9.247, 23.752], [2.95, 3.773, 19.711], [8.147, 0.122, 22.28], [4.637, 10.049, 19.915], [4.423, 6.569, 16.209], [6.332, 3.721, 19.733], [2.897, 2.701, 23.389], [9.61, 7.898, 15.082], [6.626, 3.447, 16.423], [3.046, 1.181, 17.848], [1.077, 7.759, 20.062], [4.951, 0.952, 18.25], [1.762, 2.746, 15.234], [4.391, 3.089, 14.42], [1.399, 2.577, 19.658], [3.46, 7.387, 13.551], [2.888, 4.876, 18.045], [5.584, 1.892, 16.831], [8.214, 7.753, 19.936], [9.82, 3.635, 16.4], [6.042, 8.678, 16.582], [8.478, 6.095, 12.954], [3.257, 1.712, 15.149], [5.848, 3.981, 14.935], [1.76, 9.517, 17.94], [8.335, 6.569, 14.813], [0.13, 3.301, 14.536], [1.554, 6.947, 16.323], [3.062, 0.1, 16.078]]}, "structure_after_r2SCAN": {"cell_angstrom": [10.5, 10.5, 29.0], "elements": "O O Si O Si O O O O O Si Si O O O O O O O Si O O Si O O O O O Si O O O O Si O Si O Si O O Si O O O Si O O O Si O Si Si Si Si Si O O O O O O O O O Si Si Si Si O Si O Si Hf O O O Hf Hf O O O O O O Hf Hf O O O O O O O O O O O O O O O Hf Hf O O Hf Hf O O Hf Hf O O O Hf O O Hf Hf Hf O Hf O O O O O Hf O O Hf Hf O Hf O O O O Hf Hf O O Hf Hf O Ga O O Nb Ga Ga O O O O O Ga Ga O O O O Nb O O Ga", "tags": "0001001101111000001110110011010100000101011001001011111111001111100000001122122121212221211112212222221121111222212211221121211222112111121211121111111111111111111111", "positions_angstrom": [[3.497, 2.172, 6.28], [4.709, 10.22, 8.607], [0.591, 2.062, 8.642], [7.422, 2.553, 9.282], [2.102, 1.363, 6.29], [1.678, 7.81, 5.182], [0.918, 2.17, 10.228], [2.976, 3.665, 11.285], [9.574, 1.588, 8.298], [8.745, 0.637, 10.552], [6.897, 3.992, 9.714], [9.257, 5.195, 11.457], [5.574, 3.842, 10.649], [1.025, 2.388, 5.624], [9.637, 4.157, 6.373], [4.038, 8.484, 5.834], [7.383, 0.137, 8.249], [5.687, 0.768, 6.44], [4.644, 7.794, 11.015], [4.261, 4.608, 11.109], [10.041, 6.161, 10.468], [10.448, 8.305, 8.915], [4.593, 1.006, 9.556], [7.982, 4.578, 10.733], [1.365, 6.654, 7.562], [8.922, 6.267, 7.993], [7.96, 7.789, 10.009], [2.342, 7.87, 9.842], [2.509, 8.99, 5.94], [8.191, 9.672, 12.691], [2.26, 10.498, 5.415], [3.235, 1.141, 10.426], [4.19, 7.248, 8.211], [8.236, 1.189, 9.117], [9.948, 6.637, 5.647], [6.011, 10.142, 7.581], [7.526, 5.428, 5.953], [3.794, 7.197, 9.75], [5.747, 3.474, 6.355], [5.597, 10.19, 13.069], [4.978, 2.168, 6.894], [7.336, 6.769, 15.662], [10.2, 3.938, 12.044], [4.911, 2.234, 8.537], [9.001, 5.64, 6.502], [6.307, 7.687, 13.054], [5.216, 6.1, 6.315], [1.629, 1.094, 7.838], [10.647, 2.668, 12.902], [0.963, 3.523, 8.002], [4.866, 7.207, 12.493], [9.23, 7.22, 9.334], [5.767, 1.09, 12.236], [2.281, 2.235, 11.104], [6.839, 9.188, 13.449], [3.746, 5.617, 10.002], [4.602, 5.519, 12.491], [1.665, 2.035, 12.636], [6.573, 4.87, 8.408], [2.074, 9.091, 7.493], [7.268, 1.617, 12.547], [5.739, 0.808, 10.663], [9.734, 1.358, 12.926], [4.685, 2.163, 12.683], [8.51, 0.655, 12.127], [6.244, 4.941, 6.8], [4.938, 7.596, 6.842], [1.471, 7.997, 8.488], [6.199, 8.6, 7.115], [1.042, 6.544, 5.964], [1.518, 5.007, 5.68], [0.704, 3.779, 6.399], [1.823, 5.801, 18.222], [7.314, 1.328, 18.94], [6.959, 5.842, 21.772], [10.459, 3.319, 21.582], [8.735, 0.411, 17.845], [8.709, 4.726, 22.064], [8.705, 8.606, 23.518], [6.677, 4.034, 17.673], [6.959, 3.317, 21.58], [10.164, 1.428, 18.78], [3.458, 5.841, 21.773], [8.724, 3.974, 19.862], [5.208, 4.727, 22.064], [1.707, -0.521, 22.05], [8.712, 6.167, 23.584], [8.774, 9.743, 19.82], [10.458, 0.598, 21.764], [10.737, 7.008, 17.798], [3.708, 6.72, 18.575], [10.322, 9.596, 17.537], [5.262, 4.53, 19.89], [5.206, 8.606, 23.522], [5.209, 6.166, 23.587], [3.229, 3.838, 14.641], [6.956, 8.57, 21.568], [5.207, 3.353, 23.533], [10.459, 5.844, 21.762], [5.206, 0.911, 23.578], [10.459, 8.572, 21.566], [6.959, 7.316, 23.154], [5.208, 5.528, 17.809], [4.91, 9.327, 16.716], [3.458, 8.567, 21.568], [10.601, 3.237, 19.459], [10.411, 8.241, 19.412], [1.618, 9.83, 19.929], [1.184, 1.764, 16.468], [1.707, 4.727, 22.063], [10.459, 7.314, 23.149], [1.709, 3.353, 23.535], [1.708, 0.91, 23.581], [7.166, 9.554, 17.762], [3.458, 7.316, 23.155], [3.458, 0.593, 21.762], [7.154, 9.299, 15.022], [0.92, 8.17, 16.196], [10.458, 2.06, 23.162], [6.958, 2.059, 23.16], [8.764, 1.963, 16.513], [3.438, 5.868, 14.743], [8.707, 3.352, 23.536], [1.98, 9.503, 15.231], [3.457, 3.317, 21.579], [5.039, 1.944, 19.349], [6.316, 7.18, 18.116], [5.207, -0.523, 22.048], [1.704, 6.165, 23.584], [6.958, 0.594, 21.766], [7.204, 8.352, 19.499], [1.524, 0.485, 18.108], [8.708, 0.91, 23.582], [3.237, 8.464, 19.4], [8.862, 4.365, 15.665], [10.916, 4.149, 17.691], [1.726, 4.53, 19.93], [1.707, 8.605, 23.52], [3.491, 3.193, 19.47], [8.708, -0.52, 22.049], [5.177, 9.492, 19.738], [4.876, 6.02, 15.955], [6.886, 3.186, 19.49], [3.458, 2.059, 23.158], [10.096, 7.216, 15.012], [7.274, 3.066, 16.146], [3.546, 0.678, 17.675], [1.64, 7.192, 19.836], [5.486, 0.471, 18.017], [2.129, 2.308, 14.912], [4.775, 2.731, 14.378], [1.918, 2.02, 19.413], [3.759, 7.5, 13.66], [3.436, 4.307, 17.832], [6.087, 1.456, 16.647], [8.751, 7.187, 19.684], [10.251, 3.122, 16.227], [6.454, 8.275, 16.364], [8.72, 5.828, 12.905], [3.666, 1.302, 15.007], [6.273, 3.573, 14.792], [2.274, 8.951, 17.724], [8.709, 6.032, 14.757], [0.473, 3.152, 14.461], [2.109, 6.454, 16.117], [3.545, -0.346, 15.81]]}, "run_times": ["melt and quench of 2 cells with the learned potential PET-MAD, 64 runs (166 atoms): 2,062 to 4,913 s each on 4 vCPUs (AMD EPYC, Intel Xeon).", "r²SCAN relaxation, 128 runs (166 atoms): 105 to 1,262 s each on 16 vCPUs (AMD EPYC, Intel Xeon).", "HSE06 single point, 4 runs (166 atoms): 441 to 734 s each on 16 vCPUs (AMD EPYC)."]}